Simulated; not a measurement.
{"formula": "Hf5Fe4Ru", "space_group": "P4/mmm", "property": "Mössbauer parameters", "of": {"nucleus": "99Ru"}, "method": {"name": "r²SCAN", "program": "dft", "known_error": "In our tests its isomer shifts missed 11 measured ones by 0.06 mm/s on average, of a range of 1.9."}, "notes": ["The parameters are for atoms at rest. Velocities are for the γ ray of 89.4 keV. The coupling is eQVzz, for the excited level's tabulated quadrupole moment Q of +231 mb (Stone, IAEA, INDC(NDS)-0833, 2021).", "The hyperfine field rests on the calculated magnetic order, leaves out its orbital and dipolar parts, which can be as large, and isn't given as a value. In our tests on two oxides, with parallel spins, it was 0.9 and 2.9 times the measured one.", "The isomer shift is against Ru metal, from the density at the nucleus by a straight line that is fitted to the measured shifts of 11 sites. Four of those are complex ions, which we calculated in salts of our own choice. We haven't compared this nucleus's calculated couplings with measured ones.", "Spin–orbit coupling is left out, which can move the gradients at and beside Hf. In our tests it moved some heavy elements' by next to nothing, and Bi's in Bi₂Se₃ by over half.", "The gradients are those of the magnetic state, whose order, uneven filling of the orbitals or slight distortion can give a site a gradient or an asymmetry that the structure's symmetry forbids.", "The remaining notes are on the crystal's structure and ground state.", "r²SCAN puts the magnetic metals Cr, Fe and Co too low in energy beside many of their compounds, so one that has been made can seem unstable, most of all where that element is among its competing phases.", "r²SCAN can give a metal moments that are too large, or that the real one lacks, and can choose the wrong order."], "caution": "Some of these results are doubtful; see the notes after them.", "values": {"sites": {"Ru": {"isomer_shift_mm_per_s": -0.04, "quadrupole_coupling_mm_per_s": 0.07, "Vzz_1e21_V_per_m2": 0.85, "asymmetry": 0, "Vzz_axis": "along c", "contact_hyperfine_field_T": null}}}, "structure": {"cell": {"a": 3.169, "c": 15.673}, "sites": [["Hf", "1a", 0, 0, 0], ["Hf", "2g", 0, 0, 0.1977], ["Hf", "2g", 0, 0, 0.3954], ["Fe", "2h", 0.5, 0.5, 0.0992], ["Fe", "2h", 0.5, 0.5, 0.2975], ["Ru", "1d", 0.5, 0.5, 0.5]], "relaxed_in": "r²SCAN", "starting_structure": "a calculated one from the Alexandria database"}, "ground_state": {"method": "r²SCAN", "program": "dft", "energy_above_hull_meV_per_atom": 52, "magnetic_order": "antiferromagnetic"}, "notes_on_the_results": {"notes": ["At Ru, a coarser mesh of k-points changes the quadrupole coupling by 0.01 mm/s.", "At Ru the calculation gives a contact hyperfine field of zero.", "By Löwdin's projections, Ru's d orbitals hold 7.43 electrons, and dxy + dx²−y² − (dxz + dyz)/2 − dz² is +0.03, with z along the axis of Vzz. These counts move charge from anions to cations, so they compare only between sites with like neighbours, and to about 0.03 electron. A positive imbalance makes Vzz more positive, but uneven p orbitals, which aren't counted, often outweigh it."]}, "run_times": {"this_property": ["r²SCAN single point with electric field gradients, 2 runs (10 atoms, spin-polarised): 3.0 min (1,176 k-points) and 4.3 min (2,592 k-points) on 16 vCPUs (AMD EPYC).", "r²SCAN single point (10 atoms, 576 k-points, spin-polarised): 2.5 min on 16 vCPUs (AMD EPYC).", "Together these used 2.6 vCPU-hours."]}}